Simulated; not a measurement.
{"formula": "Sr2Rh", "space_group": "Fm-3m", "property": "plasma frequency and Fermi velocity", "method": {"name": "r²SCAN", "program": "The DFT code and BoltzTraP2 26.3.1", "known_error": "In our tests on 28 metals, its plasma frequencies missed the measured ones by 13% in the median and were mostly too high, most of all in the magnets Fe and FeSn, at 1.7 and 2.6 times the measured."}, "notes": ["BoltzTraP2 interpolated the bands from 84 irreducible k-points. The sums over the Fermi surface are at 300 K, without spin–orbit coupling. The plasma frequency is Drude's, unscreened. All electrons are taken to have one mean free path λ, which isn't calculated. Correlations that make electrons heavier are left out.", "The remaining notes are on the crystal's structure and ground state.", "A real form can lie above another if it is made at high pressure or temperature. DFT can also misrank two forms, as r²SCAN puts rutile above anatase, and hcp Co above bcc."], "structure": {"cell": {"a": 7.287}, "sites": [["Sr", "8c", 0.25, 0.25, 0.25], ["Rh", "4a", 0, 0, 0]], "relaxed_in": "r²SCAN", "starting_structure": "a calculated one from the Materials Project"}, "values": {"plasma_frequency_eV": 3.29, "rms_fermi_velocity_1e5_m_per_s": 3.41, "resistivity_times_mean_free_path_1e-16_ohm_m2": 16.8}, "ground_state": {"method": "r²SCAN", "program": "dft", "energy_above_hull_meV_per_atom": 94, "magnetic_order": "none"}, "notes_on_the_results": {"notes": ["The remaining notes are on the crystal's structure and ground state.", "Another structure of this formula, one from Alexandria in space group Pnma, lies 29 meV per atom below the crystal."]}, "run_times": {"this_property": ["r²SCAN single point with band energies, 3 runs (3 atoms, 8×8×8 k-mesh): from 6 s (bands at 35 k-points) to 14 s (bands at 320 k-points) on 4 vCPUs (AMD EPYC), summing to 28 s.", "BoltzTraP2, band interpolation and Boltzmann transport, 2 runs (3 atoms, 1 band): 3 s (35 irreducible k-points) and 3 s (84 irreducible k-points) on 4 vCPUs (AMD EPYC).", "Together these used 2.3 vCPU-minutes."]}}